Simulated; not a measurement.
{"formula": "CaLa2Sb2", "space_group": "P4/mbm", "property": "Bader charges", "method": {"name": "r²SCAN+rVV10, with Bader's analysis of the density", "program": "our DFT code", "known_error": "In our tests on over 100 crystals, our DFT code's and VASP's mean charges of an element differed by 0.01 e in the median, and by about 0.3 e at most, in perchlorates, where our DFT code's match a calculation with all the electrons."}, "notes": ["A Bader charge is not an oxidation state: in a salt it's usually smaller, and in an alloy it also counts how the atoms share the space.", "Our own script averages the atoms' charges, and gives any maximum of the density on a bond between two like atoms of a non-metal or metalloid to those atoms.", "Electrons between the atoms, as in an electride, count as an atom's unless the density has a maximum there.", "The values leave out spin–orbit coupling."], "caution": "Some of these results are doubtful; see the notes after them.", "values": {"mean_charges_e": {"Ca": null, "La": 1.32, "Sb": -1.77}, "mean_basin_volumes_Å3": {"Ca": 17.3, "La": 26.8, "Sb": 42.0}, "electrons_outside_the_atoms_per_formula_unit": null}, "structure": {"cell": {"a": 8.539, "c": 4.414}, "sites": [["Ca", "2a", 0, 0, 0], ["La", "4h", 0.1521, 0.6521, 0.5], ["Sb", "4g", 0.3471, 0.8471, 0]], "relaxed_in": "r²SCAN+rVV10", "starting_structure": "a calculated one from the Alexandria database"}, "ground_state": {"method": "r²SCAN+rVV10", "program": "our DFT code", "energy_above_hull_meV_per_atom": 0, "magnetic_order": "none"}, "notes_on_the_results": {"notes": ["The density has maxima away from the nuclei, whose 0.37 electrons per formula unit belong to no atom.", "Some are so faint that a small change of the density could remove them. Ca has +1.25 e with them and about +0.89 without, so its charge is not settled.", "The basins leave out 4% of the cell, where the density is under 0.001 electrons per bohr³ or belongs to no atom."]}, "run_times": {"this_property": ["Our DFT code, r²SCAN+rVV10 single point with Bader charges (10 atoms, 256 k-points): 41 s on 4 vCPUs (AMD EPYC)."]}}